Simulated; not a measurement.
{"formula": "Li2SrGeS4", "space_group": "I-42m", "property": "point defect", "of": {"defect": "Al on Ge's site"}, "method": {"name": "r²SCAN supercell at one k-point, searched from several starting structures in PBEsol, corrected for its size, and set against HSE06's band edges", "program": "VASP 6.6.1, with our DFT code for the band edges and the permittivity, and pydefect 0.10.1 for the correction", "known_error": "Twenty-four acceptors' levels were 0.26 eV from measured ones on average, and mostly too deep, and localised holes were up to 0.8 eV too deep; formation energies were 0.5 eV off for Schottky and Frenkel pairs, nearly all in halides, and a like calculation of neutral oxygen vacancies was 0.8 eV off."}, "notes": ["Charges from +1 to −1 were calculated, in a supercell of 48 atoms whose images lie 10.2 Å apart. There, at one mean-value k-point, away from Γ, VASP relaxed nine defect structures with PBEsol, and then, with r²SCAN, the best at each charge that the defect held. A relaxation stops, often at its first step in the second functional, once it is predicted to gain under 4 meV more in the first or 8 meV in the second, and that gain is counted. One that runs out of steps may have up to 50 meV left. The size correction (after Kumagai and Oba) uses a static permittivity of 8.7 to 9.9 by axis.", "The remaining notes are on the crystal's structure and ground state.", "The gap in r²SCAN is typically 20 to 30% too narrow, by our tests."], "caution": "Some of these results are doubtful; see the notes after them.", "values": {"host_band_gap_eV": 3.25, "stable_charges": [1, 0, -1], "transition_levels": [{"charges": "+1/0", "above_valence_band_eV": null, "below_conduction_band_eV": null}, {"charges": "0/-1", "above_valence_band_eV": 0.68, "below_conduction_band_eV": 2.56, "kind": "hole localised at the defect"}], "formation_energy_with_fermi_level_at_valence_band_top_eV": {"+1": 0.62, "0": 1.04, "-1": 1.72}, "formation_energy_with_fermi_level_in_mid_gap_eV": 0.1, "growth_for_these_energies": {"favours_the_defect": "most", "chemical_potentials_from_elements_at_0_K_eV": {"Al": -3.62, "Ge": -2.01}, "in_equilibrium_with": ["elemental S", "solid SrS from the Materials Project", "solid Li₅AlS₄ (structure by analogy)", "solid LiAlS₂ from the Materials Project"]}, "unpaired_electrons": {"+1": 0, "0": 1, "-1": 0}, "capture_of_a_carrier": {"charge_before": 0, "captures": "electron", "zero_phonon_line_eV": 2.56, "relaxation_energy_eV": 0.86, "mean_phonon_energy_meV": 33, "huang_rhys_factor": 26.1, "classical_barrier_to_nonradiative_capture_eV": 0.83, "emission_peak_if_radiative_eV": 1.7, "emission_width_at_300_K_eV": 0.53}}, "structure": {"cell": {"a": 6.56, "c": 7.822}, "sites": [["Li", "4d", 0, 0.5, 0.25], ["Sr", "2a", 0, 0, 0], ["Ge", "2b", 0, 0, 0.5], ["S", "8i", 0.1959, 0.1959, 0.3379]], "relaxed_in": "r²SCAN", "starting_structure": "a measured one from the Crystallography Open Database"}, "ground_state": {"method": "r²SCAN", "program": "our DFT code", "energy_above_hull_meV_per_atom": 0, "magnetic_order": "none"}, "notes_on_the_results": {"notes": ["Aligned by the mean electrostatic potential, HSE06's valence-band top lies 0.44 eV below r²SCAN's, and its conduction-band bottom 0.23 eV above r²SCAN's, whose gap is 2.58 eV with the supercell's settings. Unless it is said below, a deep level stays put while those edges move, so its depth changes by that edge's shift.", "The level (+1/0) isn't settled, since if the localised hole comes out too deep, it comes out too near the valence band. The crossing (+1/−1) doesn't depend on that, and lies 0.55 eV above the valence-band top. At the level (0/−1) the hole is localised on a pair of S that were 3.65 Å apart. Its energy is taken from the orbital that it empties, in the distorted cell with that orbital filled, since r²SCAN would spread it out, and moves with the valence-band top from r²SCAN to HSE06.", "At a charge of −1, it has 4 S at 2.24 Å, where Ge had 4 S at 2.22 Å. At a charge of +1, it has 4 S at 2.15 to 2.29 Å, where Ge had 4 S at 2.22 Å, and lies 0.4 Å off the site, and 2 S atoms have moved 0.8 Å off their sites, and two S have formed a bond of 2.14 Å. At a charge of 0 the defect has the localised hole. It is shared by two S, which close from 3.65 to 3.21 Å and hold 41% of its orbital each.", "At a charge of 0 the defect can capture an electron from the conduction-band bottom, which frees 2.56 eV. The atoms then move, by 3.4 amu^½ Å in mass-weighted distance, and give 0.86 eV to phonons, so the emission peaks at 1.70 eV. Of that relaxation, 0.21 eV is the correction for the cell's size, mostly for the ions' polarisation beyond it. The motion and its forces are only those within the cell. By the forces that set off that motion, the phonons' mean energy is 33 meV, and so the Huang–Rhys factor is 26. That makes the band 0.40 eV wide at half its height in the cold, and 0.53 eV at 300 K. The two states' parabolas cross 0.83 eV up, which is the classical barrier to capture without light. Any error in HSE06's gap passes into these energies. Stiff modes rule the phonons' mean energy, so the Huang–Rhys factor is a lower bound. In our tests in GaN, this method's emission peaks were 0.15 to 0.9 eV too low.", "These numbers aren't settled, and are only for information. Counted from the valence-band top, the runs put the level (+1/0) at 0.42 eV.", "With the Fermi level less than 1.53 eV below the conduction-band bottom its energy is below zero, so it would form until it had pushed the Fermi level back.", "The charge 0 is stable by only 0.13 eV, which is within this method's error, so it may not be stable at all. This Al has no valence electron left to give once the defect's charge is −1, so at +1 the further holes are on the host's atoms. Only the nearest neighbours are listed, so longer bonds may be left out. HSE06 often makes so wide a gap too narrow, by a few tenths of an eV or, in the widest, by over 2 eV, so levels may lie further from one edge or both than is given, and one just inside the true gap may be missed. The edges' error also passes into the formation energies of charged states, and of those with a shallow or localised carrier."]}, "run_times": {"this_property": ["Our DFT code, r²SCAN single point (8 atoms, 75 k-points): 6 s on 4 vCPUs (Intel Xeon).", "Our DFT code, HSE06 single point with band energies (8 atoms, 75 k-points, bands at 3 k-points): 24 s on 16 vCPUs (AMD EPYC).", "Our DFT code, r²SCAN single point with band energies (8 atoms, 5×5×5 k-mesh, bands at 4 k-points): 5 s on 4 vCPUs (Intel Xeon).", "Our DFT code, r²SCAN DFPT Γ-point phonons, permittivity and Born charges with their ground state (8 atoms, 5×5×5 k-mesh, further k-points of its own for the field's response): 18 s on 16 vCPUs (AMD EPYC).", "pydefect, finite-size charge corrections, 14 runs: 2 s each on 4 vCPUs (AMD EPYC), summing to 28 s.", "Its runs, timed or not, include those on the perfect crystal, and any on an element, but not those behind its hull of competing phases."]}}